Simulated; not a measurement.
{"formula": "Ca3RhBi2", "space_group": "Pnma", "property": "band gap", "method": {"name": "HSE06, without phonons or spin–orbit coupling, but for the values that name the coupling", "program": "dft", "known_error": "In our tests HSE06 closed several narrow gaps, of up to 0.3 eV, and an optical one of 0.75 eV. A zero can also be false where the real crystal has a lower symmetry."}, "values": {"band_gap_eV": 0.0, "band_gap_with_spin_orbit_eV": 0.0}, "structure": {"cell": {"a": 12.564, "b": 4.41, "c": 12.301}, "sites": [["Ca", "4c", 0.0545, 0.25, 0.1252], ["Ca", "4c", 0.2381, 0.25, 0.7887], ["Ca", "4c", 0.3848, 0.25, 0.0417], ["Rh", "4c", 0.1254, 0.25, 0.3656], ["Bi", "4c", 0.3061, 0.25, 0.4897], ["Bi", "4c", 0.4978, 0.25, 0.8047]], "relaxed_in": "r²SCAN+rVV10", "starting_structure": "a calculated one from the Alexandria database"}, "ground_state": {"method": "r²SCAN+rVV10", "program": "dft", "energy_above_hull_meV_per_atom": 40, "band_gap_eV": 0.0, "band_gap_with_spin_orbit_eV": 0.0, "magnetic_order": "none"}, "notes_on_the_results": {"notes": ["When HSE06 is made self-consistent with spin–orbit coupling, there is still no gap.", "The remaining notes are on the crystal's structure and ground state.", "Spin–orbit coupling takes the ground state's density of states at the Fermi level from 0.33 to 0.40 per eV per atom."]}, "run_times": {"this_property": ["HSE06 single point with band energies, 2 runs (24 atoms, bands at 6 k-points): 53 s (12 k-points) and 76 s (24 k-points) on 32 vCPUs (Intel Xeon).", "r²SCAN+SOC single point with band energies (24 atoms, 40 k-points, with a search for the band edges over many further k-points): 92 s on 16 vCPUs (Intel Xeon).", "HSE06+SOC single point with band energies (24 atoms, 24 k-points, bands at 5 k-points): 9.8 min on 16 vCPUs (AMD EPYC).", "r²SCAN single point (24 atoms, 12 k-points): 21 s on 4 vCPUs (Intel Xeon).", "r²SCAN single point (24 atoms, 126 k-points): 32 s on 16 vCPUs (Intel Xeon).", "r²SCAN single point with band energies (24 atoms, 84 k-points, bands at 74 k-points): 58 s on 16 vCPUs (Intel Xeon).", "Together these used 4.6 vCPU-hours."]}}